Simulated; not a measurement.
{"formula": "Nb2VFe", "space_group": "P4/mmm", "property": "Bader charges", "method": {"name": "r²SCAN, with Bader's analysis of the density", "program": "our DFT code", "known_error": "In our tests on over 100 crystals, our DFT code's and VASP's mean charges of an element differed by 0.01 e in the median, and by about 0.3 e at most, in perchlorates, where our DFT code's match a calculation with all the electrons."}, "notes": ["A Bader charge is not an oxidation state: in a salt it's usually smaller, and in an alloy it also counts how the atoms share the space.", "Our own script averages the atoms' charges, and gives any maximum of the density on a bond between two like atoms of a non-metal or metalloid to those atoms.", "Electrons between the atoms, as in an electride, count as an atom's unless the density has a maximum there.", "The remaining notes are on the crystal's structure and ground state.", "r²SCAN puts the magnetic metals Cr, Fe and Co too low in energy beside many of their compounds, so one that has been made can seem unstable, most of all where that element is among its competing phases.", "r²SCAN can give a metal moments that are too large, or that the real one lacks, and can choose the wrong order."], "structure": {"cell": {"a": 4.377, "c": 3.122}, "sites": [["Nb", "2e", 0, 0.5, 0.5], ["V", "1a", 0, 0, 0], ["Fe", "1c", 0.5, 0.5, 0]], "relaxed_in": "r²SCAN", "starting_structure": "a calculated one from the Alexandria database"}, "values": {"mean_charges_e": {"Nb": 0.33, "V": 0.24, "Fe": -0.89}, "mean_basin_volumes_Å3": {"Nb": 16.1, "V": 12.4, "Fe": 15.3}}, "ground_state": {"method": "r²SCAN", "program": "our DFT code", "energy_above_hull_meV_per_atom": 104, "magnetic_order": "antiferromagnetic"}, "run_times": {"this_property": ["Our DFT code, r²SCAN single point with Bader charges (8 atoms, 704 k-points, spin-polarised): 2.0 min on 4 vCPUs (Intel Xeon)."]}}